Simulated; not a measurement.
{"formula": "Rb3Mg2PuCl9", "space_group": "P-3m1", "property": "orbital make-up of the electronic states", "method": {"name": "r²SCAN+U (U = 1 eV on Pu), with Löwdin's projections of the states", "program": "dft", "known_error": "We haven't tested it with a U on an f shell, and without a U another choice of orbitals often changes a share by 10 to 60% of itself, and typically moves a centre by 0.1 eV, or by 0.3 for an early metal's d and 0.7 for a metal's p."}, "notes": ["The DFT code projects the states on free atoms' orbitals, made orthogonal by Löwdin's method, and our own script averages over energy, so counts and shares are approximate.", "A shell's centre is the mean energy of the middle 80% of its filled states, over all its element's atoms, and its marks are the means around their 10% and 90% points. Its count includes its share of the bonds, so a formally empty shell has one too.", "Energies are from the valence-band top, and states are counted down to −12 eV, or −17 for Rb 4p, Pu 6d and Cl 3p. A shell may have gaps between its marks, so its centre is a mean and needn't be a level. Weight in a distant band can pull a mark far out, and the centre too.", "The U lowers the filled states of the shell that it acts on and raises the empty ones, so these figures depend on its size.", "In reality the 5f states of Pu are much changed by spin–orbit coupling and by correlation, which are left out, so their figures are only a rough guide.", "The shares of the highest filled and the lowest empty state are means over any states that are degenerate with them. Those within 0.3 eV can differ, since a flatter band nearby can outweigh that state.", "The d shell of Pu is wide enough to take in part of the neighbours' states, so its weight in the filled states can be too high.", "These states are calculated without spin–orbit coupling, which would split Rb 4p.", "The remaining notes are on the crystal's structure and ground state.", "In our tests, r²SCAN+U put plutonium's dihalides, Pu₂Cl₅ and Pu₂Br₅ 40 to 110 meV per atom below mixtures of the metal and the trihalide. That is doubtful, since a study of the phase diagram of Pu and PuCl₃ found no lower chloride (Los Alamos report LADC-5728).", "The ground state's two gaps alone don't show whether spin–orbit coupling has inverted the bands.", "With spin–orbit coupling a gap in r²SCAN+U is usually too narrow, unless the bands are inverted, so it needn't be nearer the real one than the gap without.", "r²SCAN+U can choose the wrong magnetic order, or give one to a crystal that really has none."], "caution": "Some of these results are doubtful; see the notes after them.", "values": {"filled_shells": {"Rb 4p": {"electrons_per_atom": 6.0, "centre_eV": -13.47, "lower_mark_eV": -13.6, "upper_mark_eV": -13.3}, "Pu 6d": {"electrons_per_atom": 1.0, "centre_eV": -6.26, "lower_mark_eV": -7.4, "upper_mark_eV": -5.4}, "Pu 5f": {"electrons_per_atom": 6.0, "centre_eV": -0.38, "lower_mark_eV": -1.1, "upper_mark_eV": 0.0}, "Cl 3p": {"electrons_per_atom": 5.7, "centre_eV": -5.92, "lower_mark_eV": -7.2, "upper_mark_eV": -5.0}}, "shares_within_0.3_eV_of_the_valence_band_top_percent": {"Pu 5f": 97, "Cl 3p": 2, "the rest": 1}, "shares_within_0.3_eV_of_the_conduction_band_bottom_percent": {"Pu 6d": 6, "Cl 3p": 3, "Pu 5f": 1, "the rest": 90}, "shares_of_the_highest_filled_state_percent": {"Pu 5f": 95, "Cl 3p": 3, "the rest": 1}, "shares_of_the_lowest_empty_state_percent": {"Pu 6d": 5, "Cl 3p": 1, "the rest": 94}, "other_spins_edge_below_the_valence_band_top_eV": 4.73, "other_spins_edge_above_the_conduction_band_bottom_eV": 0.17, "top_and_bottom_have_opposite_spins": false}, "structure": {"cell": {"a": 7.315, "c": 9.158}, "sites": [["Rb", "1a", 0, 0, 0], ["Rb", "2d", "1/3", "2/3", 0.3134], ["Mg", "2d", "1/3", "2/3", 0.8462], ["Pu", "1b", 0, 0, 0.5], ["Cl", "3e", 0.5, 0, 0], ["Cl", "6i", 0.1753, 0.8247, 0.6874]], "relaxed_in": "r²SCAN+U (U = 1 eV on Pu)", "starting_structure": "a calculated one from the Alexandria database"}, "ground_state": {"method": "r²SCAN+U", "program": "dft", "energy_above_hull_meV_per_atom": 32, "magnetic_order": "ferromagnetic", "kind_of_order_is_decided_in_this_method": false}, "notes_on_the_results": {"notes": ["The highest energy at which Rb 4p holds most of the states is −13.31 eV, and the next band begins 4.65 eV above that.", "The rest of the states lies in shells that aren't named, such as most elements' outer s, or in no orbital, as between the atoms. At the conduction-band bottom it is so large that the named shells are a poor description. Most metals' empty p shells aren't projected on, so their neighbours' counts and shares take in part of that weight.", "The remaining notes are on the crystal's structure and ground state.", "The ground state's moments on plutonium are the spins alone, without the orbital moments that spin–orbit coupling brings. The real moments on plutonium, and their order, may be quite different, or they may vanish.", "The magnetic order is undecided, since the lowest states are too close to rank with confidence. The spins lie 7.3 Å or more apart and hardly couple, so they would be paramagnetic at all but the lowest temperatures.", "The gap depends on the order: in r²SCAN+U and on the same k-points, another state, with opposed spins and no net moment, has a gap that is 0.08 eV wider.", "An order of the f orbitals shifts atoms by up to 0.01 Å, which is averaged out in the structure that is given.", "The electrons with a U may settle in several states, and this is the lowest that a search found in this cell."]}, "run_times": {"this_property": ["r²SCAN+U single point with density of states (15 atoms, 100 k-points, 486-point k-mesh for the density of states, spin-polarised): 2.7 min on 16 vCPUs (Intel Xeon)."]}}